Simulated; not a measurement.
{"material": "amorphous HfO₂ on GaN", "family": "amorphous insulators on GaN and silicon carbide", "design": {"channel": "GaN", "host": "Hf", "guest": null, "share": 0.5, "nitrogen": 0}, "what": "one periodic stack of amorphous HfO₂ and GaN(0001), with two interfaces", "formula": "Ga120Hf35H18N120O79", "method": "Quenched from the melt with the learned potential PET-MAD, and partly relaxed in r²SCAN with the channel's inner planes held. The barriers use this stack's line-up, HSE06 edges for the channel, and dielectric-dependent PBE0 edges for the vibrating glass. The channel is two mirrored halves, whose backs are capped with hydrogen and face each other across a gap.", "check_against_measurements": {"summary": "Barriers for holes were compared with 18 photoemission values from three groups, mostly of simple oxides on GaN. A change of insulator within one group's values was 0.63 eV off, against 1.03 eV for predicting no change, but among the metal oxides alone it was hardly better than predicting no change. Barriers for electrons failed the same check (1.6 eV off, no better than no change), and oxynitrides, the interface's own dipole and the other properties are unchecked.", "properties": {"barrier for holes": {"bar": "missed, with an error in a change of 0.63 eV, where 0.5 was allowed and predicting no change gives 1.03", "least_change_taken_as_resolved": "0.65 eV"}}, "failed": {"barrier for electrons": "an error in a change of 1.63 eV, against a bar of 0.50 and 1.60 for predicting no change"}}, "caveats": ["The hybrid's gaps of these glasses can miss those of real films by about 2 eV either way. Silica's is 9.9 eV against a measured 8.9 (Afanas'ev and Stesmans, 2000), and MgO's barriers on GaN are 2.3 eV for holes and 0.1 for electrons, against a measured 1.2 and 2.8 (Supardan and colleagues, 2019)."], "caution": "Some of these results are doubtful; see the notes after them.", "against_photoemission": "In this design's mean, the barrier for holes is 0.26 eV above the median of 2 series of measurements (whose values span 1.3 eV).", "quench_ps": 13.8, "barriers_ev": {"electrons": 2.137, "holes": 0.946}, "r2scan_gap_at_one_k_point_ev": 1.98, "largest_force_left_ev_angstrom": 0.107, "structure_from_learned_potential": {"lattice_angstrom": [[9.567, 5.524, 0.0], [-9.567, 5.524, 0.0], [0.0, 0.0, 45.85]], "sites_fractional": [["Ga", 0.9905, 0.4912, 0.6091], ["Ga", 0.1617, 0.8279, 0.6115], ["Ga", 0.9961, 0.9957, 0.6142], ["Ga", 0.1638, 0.3282, 0.6105], ["Ga", 0.3256, 0.6584, 0.6139], ["Ga", 0.3266, 0.158, 0.6134], ["Ga", 0.4949, 0.492, 0.6127], ["Ga", 0.6601, 0.8254, 0.6112], ["Ga", 0.4941, 0.9929, 0.6134], ["Ga", 0.6597, 0.326, 0.6124], ["Ga", 0.8303, 0.6615, 0.6111], ["Ga", 0.8224, 0.1559, 0.6105], ["N", 0.1617, 0.6598, 0.598], ["N", 0.3295, 0.9948, 0.5985], ["N", 0.1635, 0.1615, 0.5983], ["N", 0.3306, 0.4966, 0.5986], ["N", 0.4922, 0.8257, 0.5987], ["N", 0.4912, 0.3255, 0.5983], ["N", 0.6605, 0.6591, 0.5977], ["N", 0.8282, 0.9911, 0.5983], ["N", 0.6572, 0.1583, 0.5977], ["N", 0.8253, 0.4927, 0.5972], ["N", 0.9969, 0.8306, 0.5982], ["N", 0.9944, 0.325, 0.5972], ["Ga", 0.167, 0.6663, 0.5554], ["Ga", 0.3335, 1.0, 0.5558], ["Ga", 0.1666, 0.1655, 0.5557], ["Ga", 0.3337, 0.5003, 0.5557], ["Ga", 0.4988, 0.8325, 0.5559], ["Ga", 0.4985, 0.3322, 0.5558], ["Ga", 0.6656, 0.6655, 0.5554], ["Ga", 0.8333, 0.9986, 0.5556], ["Ga", 0.6649, 0.1655, 0.5554], ["Ga", 0.8316, 0.499, 0.555], ["Ga", 0.9998, 0.8335, 0.5556], ["Ga", 0.9995, 0.332, 0.5549], ["N", 0.0, 0.5, 0.5413], ["N", 0.1667, 0.8333, 0.5413], ["N", 0.0, 0.0, 0.5413], ["N", 0.1667, 0.3333, 0.5413], ["N", 0.3333, 0.6667, 0.5413], ["N", 0.3333, 0.1667, 0.5413], ["N", 0.5, 0.5, 0.5413], ["N", 0.6667, 0.8333, 0.5413], ["N", 0.5, 0.0, 0.5413], ["N", 0.6667, 0.3333, 0.5413], ["N", 0.8333, 0.6667, 0.5413], ["N", 0.8333, 0.1667, 0.5413], ["Ga", 0.0, 0.5, 0.4987], ["Ga", 0.1667, 0.8333, 0.4987], ["Ga", 0.0, 0.0, 0.4987], ["Ga", 0.1667, 0.3333, 0.4987], ["Ga", 0.3333, 0.6667, 0.4987], ["Ga", 0.3333, 0.1667, 0.4987], ["Ga", 0.5, 0.5, 0.4987], ["Ga", 0.6667, 0.8333, 0.4987], ["Ga", 0.5, 0.0, 0.4987], ["Ga", 0.6667, 0.3333, 0.4987], ["Ga", 0.8333, 0.6667, 0.4987], ["Ga", 0.8333, 0.1667, 0.4987], ["N", 0.1667, 0.6667, 0.4847], ["N", 0.3333, 1.0, 0.4847], ["N", 0.1667, 0.1667, 0.4847], ["N", 0.3333, 0.5, 0.4847], ["N", 0.5, 0.8333, 0.4847], ["N", 0.5, 0.3333, 0.4847], ["N", 0.6667, 0.6667, 0.4847], ["N", 0.8333, 1.0, 0.4847], ["N", 0.6667, 0.1667, 0.4847], ["N", 0.8333, 0.5, 0.4847], ["N", 0.0, 0.8333, 0.4847], ["N", 1.0, 0.3333, 0.4847], ["Ga", 0.1667, 0.6667, 0.442], ["Ga", 0.3333, 1.0, 0.442], ["Ga", 0.1667, 0.1667, 0.442], ["Ga", 0.3333, 0.5, 0.442], ["Ga", 0.5, 0.8333, 0.442], ["Ga", 0.5, 0.3333, 0.442], ["Ga", 0.6667, 0.6667, 0.442], ["Ga", 0.8333, 1.0, 0.442], ["Ga", 0.6667, 0.1667, 0.442], ["Ga", 0.8333, 0.5, 0.442], ["Ga", 0.0, 0.8333, 0.442], ["Ga", 1.0, 0.3333, 0.442], ["N", 0.0, 0.5, 0.428], ["N", 0.1667, 0.8333, 0.428], ["N", 0.0, 0.0, 0.428], ["N", 0.1667, 0.3333, 0.428], ["N", 0.3333, 0.6667, 0.428], ["N", 0.3333, 0.1667, 0.428], ["N", 0.5, 0.5, 0.428], ["N", 0.6667, 0.8333, 0.428], ["N", 0.5, 0.0, 0.428], ["N", 0.6667, 0.3333, 0.428], ["N", 0.8333, 0.6667, 0.428], ["N", 0.8333, 0.1667, 0.428], ["Ga", 0.0, 0.5, 0.3854], ["Ga", 0.1667, 0.8333, 0.3854], ["Ga", 0.0, 0.0, 0.3854], ["Ga", 0.1667, 0.3333, 0.3854], ["Ga", 0.3333, 0.6667, 0.3854], ["Ga", 0.3333, 0.1667, 0.3854], ["Ga", 0.5, 0.5, 0.3854], ["Ga", 0.6667, 0.8333, 0.3854], ["Ga", 0.5, 0.0, 0.3854], ["Ga", 0.6667, 0.3333, 0.3854], ["Ga", 0.8333, 0.6667, 0.3854], ["Ga", 0.8333, 0.1667, 0.3854], ["N", 0.1667, 0.6667, 0.3714], ["N", 0.3333, 1.0, 0.3714], ["N", 0.1667, 0.1667, 0.3714], ["N", 0.3333, 0.5, 0.3714], ["N", 0.5, 0.8333, 0.3714], ["N", 0.5, 0.3333, 0.3714], ["N", 0.6667, 0.6667, 0.3714], ["N", 0.8333, 1.0, 0.3714], ["N", 0.6667, 0.1667, 0.3714], ["N", 0.8333, 0.5, 0.3714], ["N", 0.0, 0.8333, 0.3714], ["N", 1.0, 0.3333, 0.3714], ["H", 0.3333, 1.0, 0.3492], ["H", 0.1667, 0.1667, 0.3492], ["H", 0.3333, 0.5, 0.3492], ["H", 0.5, 0.8333, 0.3492], ["H", 0.6667, 0.6667, 0.3492], ["H", 0.6667, 0.1667, 0.3492], ["H", 0.8333, 0.5, 0.3492], ["H", 0.0, 0.8333, 0.3492], ["H", 1.0, 0.3333, 0.3492], ["Ga", 0.0042, 0.5088, 0.0013], ["Ga", 0.1718, 0.8402, 0.9998], ["Ga", 0.0031, 0.0071, 0.0008], ["Ga", 0.1691, 0.3401, 0.0002], ["Ga", 0.3355, 0.6722, 0.9993], ["Ga", 0.3375, 0.1735, 0.0004], ["Ga", 0.4959, 0.5019, 0.0024], ["Ga", 0.6685, 0.8432, 0.9992], ["Ga", 0.5012, 0.0057, 0.9999], ["Ga", 0.6685, 0.3355, 0.0011], ["Ga", 0.8345, 0.6711, 0.0065], ["Ga", 0.837, 0.1724, 0.0009], ["N", 0.1714, 0.6742, 0.014], ["N", 0.3369, 0.0069, 0.0148], ["N", 0.1707, 0.1739, 0.0139], ["N", 0.3328, 0.5066, 0.0151], ["N", 0.5009, 0.8383, 0.0137], ["N", 0.5044, 0.3394, 0.015], ["N", 0.6668, 0.6728, 0.0128], ["N", 0.8343, 0.0049, 0.0148], ["N", 0.6692, 0.1697, 0.0142], ["N", 0.834, 0.5041, 0.0146], ["N", 0.0021, 0.8377, 0.0139], ["N", 0.0015, 0.339, 0.0145], ["Ga", 0.1683, 0.6681, 0.0565], ["Ga", 0.3344, 0.0011, 0.0567], ["Ga", 0.1679, 0.1682, 0.0565], ["Ga", 0.3323, 0.5009, 0.0571], ["Ga", 0.4997, 0.8339, 0.0563], ["Ga", 0.5002, 0.3333, 0.0571], ["Ga", 0.6653, 0.6678, 0.0572], ["Ga", 0.8332, 0.0007, 0.0568], ["Ga", 0.6668, 0.1662, 0.0567], ["Ga", 0.8333, 0.499, 0.0576], ["Ga", 0.0023, 0.8355, 0.0573], ["Ga", 0.0003, 0.3335, 0.0568], ["N", 0.0, 0.5, 0.0706], ["N", 0.1667, 0.8333, 0.0706], ["N", 0.0, 0.0, 0.0706], ["N", 0.1667, 0.3333, 0.0706], ["N", 0.3333, 0.6667, 0.0706], ["N", 0.3333, 0.1667, 0.0706], ["N", 0.5, 0.5, 0.0706], ["N", 0.6667, 0.8333, 0.0706], ["N", 0.5, 0.0, 0.0706], ["N", 0.6667, 0.3333, 0.0706], ["N", 0.8333, 0.6667, 0.0706], ["N", 0.8333, 0.1667, 0.0706], ["Ga", 0.0, 0.5, 0.1133], ["Ga", 0.1667, 0.8333, 0.1133], ["Ga", 0.0, 0.0, 0.1133], ["Ga", 0.1667, 0.3333, 0.1133], ["Ga", 0.3333, 0.6667, 0.1133], ["Ga", 0.3333, 0.1667, 0.1133], ["Ga", 0.5, 0.5, 0.1133], ["Ga", 0.6667, 0.8333, 0.1133], ["Ga", 0.5, 0.0, 0.1133], ["Ga", 0.6667, 0.3333, 0.1133], ["Ga", 0.8333, 0.6667, 0.1133], ["Ga", 0.8333, 0.1667, 0.1133], ["N", 0.1667, 0.6667, 0.1273], ["N", 0.3333, 1.0, 0.1273], ["N", 0.1667, 0.1667, 0.1273], ["N", 0.3333, 0.5, 0.1273], ["N", 0.5, 0.8333, 0.1273], ["N", 0.5, 0.3333, 0.1273], ["N", 0.6667, 0.6667, 0.1273], ["N", 0.8333, 1.0, 0.1273], ["N", 0.6667, 0.1667, 0.1273], ["N", 0.8333, 0.5, 0.1273], ["N", 0.0, 0.8333, 0.1273], ["N", 1.0, 0.3333, 0.1273], ["Ga", 0.1667, 0.6667, 0.1699], ["Ga", 0.3333, 1.0, 0.1699], ["Ga", 0.1667, 0.1667, 0.1699], ["Ga", 0.3333, 0.5, 0.1699], ["Ga", 0.5, 0.8333, 0.1699], ["Ga", 0.5, 0.3333, 0.1699], ["Ga", 0.6667, 0.6667, 0.1699], ["Ga", 0.8333, 1.0, 0.1699], ["Ga", 0.6667, 0.1667, 0.1699], ["Ga", 0.8333, 0.5, 0.1699], ["Ga", 0.0, 0.8333, 0.1699], ["Ga", 1.0, 0.3333, 0.1699], ["N", 0.0, 0.5, 0.1839], ["N", 0.1667, 0.8333, 0.1839], ["N", 0.0, 0.0, 0.1839], ["N", 0.1667, 0.3333, 0.1839], ["N", 0.3333, 0.6667, 0.1839], ["N", 0.3333, 0.1667, 0.1839], ["N", 0.5, 0.5, 0.1839], ["N", 0.6667, 0.8333, 0.1839], ["N", 0.5, 0.0, 0.1839], ["N", 0.6667, 0.3333, 0.1839], ["N", 0.8333, 0.6667, 0.1839], ["N", 0.8333, 0.1667, 0.1839], ["Ga", 0.0, 0.5, 0.2266], ["Ga", 0.1667, 0.8333, 0.2266], ["Ga", 0.0, 0.0, 0.2266], ["Ga", 0.1667, 0.3333, 0.2266], ["Ga", 0.3333, 0.6667, 0.2266], ["Ga", 0.3333, 0.1667, 0.2266], ["Ga", 0.5, 0.5, 0.2266], ["Ga", 0.6667, 0.8333, 0.2266], ["Ga", 0.5, 0.0, 0.2266], ["Ga", 0.6667, 0.3333, 0.2266], ["Ga", 0.8333, 0.6667, 0.2266], ["Ga", 0.8333, 0.1667, 0.2266], ["N", 0.1667, 0.6667, 0.2405], ["N", 0.3333, 1.0, 0.2405], ["N", 0.1667, 0.1667, 0.2405], ["N", 0.3333, 0.5, 0.2405], ["N", 0.5, 0.8333, 0.2405], ["N", 0.5, 0.3333, 0.2405], ["N", 0.6667, 0.6667, 0.2405], ["N", 0.8333, 1.0, 0.2405], ["N", 0.6667, 0.1667, 0.2405], ["N", 0.8333, 0.5, 0.2405], ["N", 0.0, 0.8333, 0.2405], ["N", 1.0, 0.3333, 0.2405], ["H", 0.3333, 1.0, 0.2628], ["H", 0.1667, 0.1667, 0.2628], ["H", 0.3333, 0.5, 0.2628], ["H", 0.5, 0.8333, 0.2628], ["H", 0.6667, 0.6667, 0.2628], ["H", 0.6667, 0.1667, 0.2628], ["H", 0.8333, 0.5, 0.2628], ["H", 0.0, 0.8333, 0.2628], ["H", 1.0, 0.3333, 0.2628], ["Hf", 0.947, 0.757, 0.8293], ["O", 0.655, 0.4937, 0.7018], ["O", 0.8932, 0.9726, 0.8485], ["O", 0.82, 0.6631, 0.6505], ["O", 0.8488, 0.1925, 0.9592], ["Hf", 0.7283, 0.8739, 0.7381], ["Hf", 0.0044, 0.3828, 0.9383], ["O", 0.8472, 0.3237, 0.9108], ["O", 0.8242, 0.0659, 0.8064], ["O", 0.4045, 0.1457, 0.855], ["O", 0.3891, 0.9148, 0.9079], ["O", 0.018, 0.3092, 0.8414], ["Hf", 0.1221, 0.3132, 0.8752], ["O", 0.679, 0.5621, 0.9266], ["O", 0.6236, 0.9389, 0.7673], ["O", 0.606, 0.7521, 0.8589], ["Hf", 0.7169, 0.8614, 0.8233], ["O", 0.1685, 0.1386, 0.737], ["O", 0.6776, 0.0172, 0.9147], ["O", 0.0176, 0.0207, 0.6531], ["O", 0.3018, 0.7465, 0.8645], ["O", 0.3208, 0.3069, 0.6928], ["O", 0.6295, 0.3106, 0.6511], ["O", 0.3614, 0.6796, 0.9586], ["O", 0.7116, 0.4718, 0.7628], ["Hf", 0.3243, 0.9765, 0.6813], ["O", 0.1565, 0.9537, 0.7029], ["O", 0.4399, 0.5317, 0.7877], ["O", 0.3759, 0.3644, 0.9087], ["O", 0.8164, 0.1614, 0.65], ["O", 0.4802, 0.6412, 0.6991], ["Hf", 0.6756, 0.1886, 0.9301], ["Hf", 0.8073, 0.6201, 0.7327], ["Hf", 0.1429, 0.1118, 0.6857], ["O", 0.2861, 0.7879, 0.7028], ["Hf", 0.0105, 0.4545, 0.81], ["O", 0.3597, 0.9439, 0.8219], ["Hf", 0.5035, 0.846, 0.9314], ["O", 0.5184, 0.2066, 0.9134], ["O", 0.1986, 0.9944, 0.9011], ["Hf", 0.0366, 0.1282, 0.8165], ["O", 0.169, 0.815, 0.6516], ["Hf", 0.0481, 0.2281, 0.7422], ["O", 0.9206, 0.0056, 0.7521], ["O", 0.9822, 0.6046, 0.8245], ["Hf", 0.4298, 0.3427, 0.8634], ["O", 0.9869, 0.017, 0.9623], ["O", 0.6661, 0.3262, 0.961], ["Hf", 0.8542, 0.0171, 0.9352], ["Hf", 0.1094, 0.641, 0.6756], ["Hf", 0.3016, 0.4747, 0.6872], ["O", 0.5039, 0.0119, 0.9588], ["Hf", 0.3206, 0.0173, 0.9355], ["O", 0.1203, 0.4795, 0.6952], ["Hf", 0.5329, 0.3723, 0.9368], ["O", 0.3251, 0.4528, 0.8588], ["O", 0.8142, 0.3179, 0.8044], ["O", 0.316, 0.1322, 0.655], ["O", 0.9811, 0.4786, 0.6498], ["O", 0.4983, 0.6774, 0.9118], ["Hf", 0.6143, 0.5293, 0.7901], ["O", 0.3645, 0.1877, 0.9606], ["Hf", 0.9786, 0.3028, 0.6691], ["O", 0.3349, 0.7171, 0.759], ["Hf", 0.4316, 0.8923, 0.7839], ["O", 0.0964, 0.2973, 0.7866], ["Hf", 0.3029, 0.9296, 0.8663], ["O", 0.2336, 0.5649, 0.8151], ["O", 0.4929, 0.4858, 0.654], ["O", 0.1191, 0.8972, 0.851], ["O", 0.9912, 0.6289, 0.7106], ["O", 0.0076, 0.1463, 0.9035], ["Hf", 0.4976, 0.8169, 0.6788], ["O", 0.2537, 0.9036, 0.765], ["O", 0.8453, 0.8694, 0.9096], ["O", 0.1642, 0.459, 0.908], ["O", 0.6721, 0.8735, 0.9595], ["O", 0.1927, 0.8733, 0.9613], ["O", 0.464, 0.142, 0.7026], ["O", 0.0121, 0.1881, 0.699], ["O", 0.6112, 0.4906, 0.8707], ["Hf", 0.7431, 0.1564, 0.7788], ["O", 0.1555, 0.1677, 0.8552], ["Hf", 0.4019, 0.1431, 0.8096], ["O", 0.1579, 0.3375, 0.6515], ["Hf", 0.691, 0.674, 0.8919], ["O", 0.0012, 0.5212, 0.962], ["O", 0.9823, 0.9244, 0.8012], ["Hf", 0.5086, 0.3129, 0.6808], ["O", 0.0763, 0.5381, 0.7685], ["O", 0.6369, 0.9266, 0.7076], ["O", 0.3091, 0.6431, 0.6556], ["O", 0.6936, 0.6962, 0.7592], ["O", 0.8644, 0.2256, 0.7457], ["Hf", 0.3877, 0.658, 0.8447], ["Hf", 0.3406, 0.5063, 0.9334], ["O", 0.4682, 0.9554, 0.6541], ["Hf", 0.1468, 0.7128, 0.7434], ["O", 0.6316, 0.7969, 0.6518], ["Hf", 0.0165, 0.967, 0.8817], ["O", 0.2214, 0.1205, 0.7959], ["O", 0.8788, 0.7419, 0.8704], ["O", 0.5112, 0.8125, 0.8152], ["O", 0.9893, 0.7556, 0.7564], ["O", 0.7396, 0.6895, 0.8168], ["O", 0.4575, 0.4728, 0.9632], ["O", 0.5345, 0.1132, 0.783], ["Hf", 0.6729, 0.6546, 0.6739], ["O", 0.2344, 0.4185, 0.7345], ["Hf", 0.1024, 0.9722, 0.7622], ["Hf", 0.2703, 0.518, 0.7723], ["O", 0.4985, 0.3528, 0.8181], ["O", 0.1677, 0.3741, 0.9606], ["O", 0.7922, 0.7724, 0.7082]]}, "structure_after_r2scan": {"lattice_angstrom": [[9.567, 5.524, 0.0], [-9.567, 5.524, 0.0], [0.0, 0.0, 45.85]], "sites_fractional": [["Ga", 0.9925, 0.4918, 0.6087], ["Ga", 0.1639, 0.8291, 0.6112], ["Ga", 0.9986, 0.9964, 0.614], ["Ga", 0.1647, 0.3289, 0.6106], ["Ga", 0.3282, 0.6591, 0.6136], ["Ga", 0.3287, 0.1584, 0.613], ["Ga", 0.4977, 0.4929, 0.6123], ["Ga", 0.6623, 0.8266, 0.6113], ["Ga", 0.4966, 0.993, 0.6133], ["Ga", 0.6617, 0.3265, 0.6118], ["Ga", 0.8323, 0.6627, 0.6105], ["Ga", 0.8257, 0.1577, 0.6104], ["N", 0.1638, 0.6607, 0.5979], ["N", 0.3323, 0.9954, 0.5983], ["N", 0.1657, 0.1627, 0.5983], ["N", 0.3323, 0.4968, 0.5985], ["N", 0.4944, 0.8263, 0.5986], ["N", 0.493, 0.3257, 0.598], ["N", 0.6624, 0.6607, 0.5975], ["N", 0.8305, 0.992, 0.5983], ["N", 0.6595, 0.1585, 0.5977], ["N", 0.8272, 0.4935, 0.5969], ["N", 0.9995, 0.8317, 0.5979], ["N", 0.9965, 0.326, 0.5969], ["Ga", 0.1673, 0.6665, 0.5554], ["Ga", 0.3339, 0.0001, 0.5557], ["Ga", 0.1669, 0.1658, 0.5558], ["Ga", 0.3338, 0.5003, 0.5557], ["Ga", 0.499, 0.8326, 0.5559], ["Ga", 0.4986, 0.3322, 0.5557], ["Ga", 0.6658, 0.6658, 0.5553], ["Ga", 0.8335, 0.9986, 0.5557], ["Ga", 0.6651, 0.1654, 0.5554], ["Ga", 0.8319, 0.4991, 0.5548], ["Ga", 0.0002, 0.8339, 0.5556], ["Ga", 0.9998, 0.3321, 0.5548], ["N", 0.0, 0.5, 0.5413], ["N", 0.1667, 0.8333, 0.5413], ["N", 0.0, 0.0, 0.5413], ["N", 0.1667, 0.3333, 0.5413], ["N", 0.3333, 0.6667, 0.5413], ["N", 0.3333, 0.1667, 0.5413], ["N", 0.5, 0.5, 0.5413], ["N", 0.6667, 0.8333, 0.5413], ["N", 0.5, 0.0, 0.5413], ["N", 0.6667, 0.3333, 0.5413], ["N", 0.8333, 0.6667, 0.5413], ["N", 0.8333, 0.1667, 0.5413], ["Ga", 0.0, 0.5, 0.4987], ["Ga", 0.1667, 0.8333, 0.4987], ["Ga", 0.0, 0.0, 0.4987], ["Ga", 0.1667, 0.3333, 0.4987], ["Ga", 0.3333, 0.6667, 0.4987], ["Ga", 0.3333, 0.1667, 0.4987], ["Ga", 0.5, 0.5, 0.4987], ["Ga", 0.6667, 0.8333, 0.4987], ["Ga", 0.5, 0.0, 0.4987], ["Ga", 0.6667, 0.3333, 0.4987], ["Ga", 0.8333, 0.6667, 0.4987], ["Ga", 0.8333, 0.1667, 0.4987], ["N", 0.1667, 0.6667, 0.4847], ["N", 0.3333, 1.0, 0.4847], ["N", 0.1667, 0.1667, 0.4847], ["N", 0.3333, 0.5, 0.4847], ["N", 0.5, 0.8333, 0.4847], ["N", 0.5, 0.3333, 0.4847], ["N", 0.6667, 0.6667, 0.4847], ["N", 0.8333, 1.0, 0.4847], ["N", 0.6667, 0.1667, 0.4847], ["N", 0.8333, 0.5, 0.4847], ["N", 0.0, 0.8333, 0.4847], ["N", 1.0, 0.3333, 0.4847], ["Ga", 0.1667, 0.6667, 0.442], ["Ga", 0.3333, 1.0, 0.442], ["Ga", 0.1667, 0.1667, 0.442], ["Ga", 0.3333, 0.5, 0.442], ["Ga", 0.5, 0.8333, 0.442], ["Ga", 0.5, 0.3333, 0.442], ["Ga", 0.6667, 0.6667, 0.442], ["Ga", 0.8333, 1.0, 0.442], ["Ga", 0.6667, 0.1667, 0.442], ["Ga", 0.8333, 0.5, 0.442], ["Ga", 0.0, 0.8333, 0.442], ["Ga", 1.0, 0.3333, 0.442], ["N", 0.0, 0.5, 0.428], ["N", 0.1667, 0.8333, 0.428], ["N", 0.0, 0.0, 0.428], ["N", 0.1667, 0.3333, 0.428], ["N", 0.3333, 0.6667, 0.428], ["N", 0.3333, 0.1667, 0.428], ["N", 0.5, 0.5, 0.428], ["N", 0.6667, 0.8333, 0.428], ["N", 0.5, 0.0, 0.428], ["N", 0.6667, 0.3333, 0.428], ["N", 0.8333, 0.6667, 0.428], ["N", 0.8333, 0.1667, 0.428], ["Ga", 0.0, 0.5, 0.3854], ["Ga", 0.1667, 0.8333, 0.3854], ["Ga", 0.0, 0.0, 0.3854], ["Ga", 0.1667, 0.3333, 0.3854], ["Ga", 0.3333, 0.6667, 0.3854], ["Ga", 0.3333, 0.1667, 0.3854], ["Ga", 0.5, 0.5, 0.3854], ["Ga", 0.6667, 0.8333, 0.3854], ["Ga", 0.5, 0.0, 0.3854], ["Ga", 0.6667, 0.3333, 0.3854], ["Ga", 0.8333, 0.6667, 0.3854], ["Ga", 0.8333, 0.1667, 0.3854], ["N", 0.1667, 0.6667, 0.3714], ["N", 0.3333, 1.0, 0.3714], ["N", 0.1667, 0.1667, 0.3714], ["N", 0.3333, 0.5, 0.3714], ["N", 0.5, 0.8333, 0.3714], ["N", 0.5, 0.3333, 0.3714], ["N", 0.6667, 0.6667, 0.3714], ["N", 0.8333, 1.0, 0.3714], ["N", 0.6667, 0.1667, 0.3714], ["N", 0.8333, 0.5, 0.3714], ["N", 0.0, 0.8333, 0.3714], ["N", 1.0, 0.3333, 0.3714], ["H", 0.3333, 1.0, 0.3492], ["H", 0.1667, 0.1667, 0.3492], ["H", 0.3333, 0.5, 0.3492], ["H", 0.5, 0.8333, 0.3492], ["H", 0.6667, 0.6667, 0.3492], ["H", 0.6667, 0.1667, 0.3492], ["H", 0.8333, 0.5, 0.3492], ["H", 0.0, 0.8333, 0.3492], ["H", 1.0, 0.3333, 0.3492], ["Ga", 0.006, 0.5095, 0.0008], ["Ga", 0.1735, 0.8405, 0.999], ["Ga", 0.0044, 0.0073, 0.0001], ["Ga", 0.1707, 0.3406, 0.9997], ["Ga", 0.3377, 0.6724, 0.9987], ["Ga", 0.339, 0.1736, 0.9995], ["Ga", 0.4977, 0.5018, 0.0018], ["Ga", 0.6706, 0.8437, 0.9986], ["Ga", 0.5027, 0.0057, 0.9995], ["Ga", 0.6699, 0.3358, 0.0007], ["Ga", 0.8363, 0.6716, 0.006], ["Ga", 0.8393, 0.1732, 0.0004], ["N", 0.1734, 0.6747, 0.0137], ["N", 0.3385, 0.0074, 0.0144], ["N", 0.1724, 0.1742, 0.0135], ["N", 0.3348, 0.5068, 0.0148], ["N", 0.5029, 0.8388, 0.0135], ["N", 0.5056, 0.3392, 0.0147], ["N", 0.6684, 0.6732, 0.0127], ["N", 0.8362, 0.0057, 0.0144], ["N", 0.6711, 0.17, 0.0139], ["N", 0.8356, 0.5045, 0.0145], ["N", 0.0042, 0.8383, 0.0137], ["N", 0.0034, 0.3398, 0.0143], ["Ga", 0.1686, 0.6683, 0.0562], ["Ga", 0.3346, 0.0013, 0.0564], ["Ga", 0.1681, 0.1684, 0.0562], ["Ga", 0.3324, 0.5009, 0.0568], ["Ga", 0.4999, 0.834, 0.056], ["Ga", 0.5002, 0.3332, 0.0568], ["Ga", 0.6654, 0.6679, 0.0569], ["Ga", 0.8334, 0.0008, 0.0565], ["Ga", 0.6669, 0.1661, 0.0565], ["Ga", 0.8335, 0.499, 0.0574], ["Ga", 0.0026, 0.8357, 0.057], ["Ga", 0.0005, 0.3337, 0.0566], ["N", 0.0, 0.5, 0.0706], ["N", 0.1667, 0.8333, 0.0706], ["N", 0.0, 0.0, 0.0706], ["N", 0.1667, 0.3333, 0.0706], ["N", 0.3333, 0.6667, 0.0706], ["N", 0.3333, 0.1667, 0.0706], ["N", 0.5, 0.5, 0.0706], ["N", 0.6667, 0.8333, 0.0706], ["N", 0.5, 0.0, 0.0706], ["N", 0.6667, 0.3333, 0.0706], ["N", 0.8333, 0.6667, 0.0706], ["N", 0.8333, 0.1667, 0.0706], ["Ga", 0.0, 0.5, 0.1133], ["Ga", 0.1667, 0.8333, 0.1133], ["Ga", 0.0, 0.0, 0.1133], ["Ga", 0.1667, 0.3333, 0.1133], ["Ga", 0.3333, 0.6667, 0.1133], ["Ga", 0.3333, 0.1667, 0.1133], ["Ga", 0.5, 0.5, 0.1133], ["Ga", 0.6667, 0.8333, 0.1133], ["Ga", 0.5, 0.0, 0.1133], ["Ga", 0.6667, 0.3333, 0.1133], ["Ga", 0.8333, 0.6667, 0.1133], ["Ga", 0.8333, 0.1667, 0.1133], ["N", 0.1667, 0.6667, 0.1273], ["N", 0.3333, 1.0, 0.1273], ["N", 0.1667, 0.1667, 0.1273], ["N", 0.3333, 0.5, 0.1273], ["N", 0.5, 0.8333, 0.1273], ["N", 0.5, 0.3333, 0.1273], ["N", 0.6667, 0.6667, 0.1273], ["N", 0.8333, 1.0, 0.1273], ["N", 0.6667, 0.1667, 0.1273], ["N", 0.8333, 0.5, 0.1273], ["N", 0.0, 0.8333, 0.1273], ["N", 1.0, 0.3333, 0.1273], ["Ga", 0.1667, 0.6667, 0.1699], ["Ga", 0.3333, 1.0, 0.1699], ["Ga", 0.1667, 0.1667, 0.1699], ["Ga", 0.3333, 0.5, 0.1699], ["Ga", 0.5, 0.8333, 0.1699], ["Ga", 0.5, 0.3333, 0.1699], ["Ga", 0.6667, 0.6667, 0.1699], ["Ga", 0.8333, 1.0, 0.1699], ["Ga", 0.6667, 0.1667, 0.1699], ["Ga", 0.8333, 0.5, 0.1699], ["Ga", 0.0, 0.8333, 0.1699], ["Ga", 1.0, 0.3333, 0.1699], ["N", 0.0, 0.5, 0.1839], ["N", 0.1667, 0.8333, 0.1839], ["N", 0.0, 0.0, 0.1839], ["N", 0.1667, 0.3333, 0.1839], ["N", 0.3333, 0.6667, 0.1839], ["N", 0.3333, 0.1667, 0.1839], ["N", 0.5, 0.5, 0.1839], ["N", 0.6667, 0.8333, 0.1839], ["N", 0.5, 0.0, 0.1839], ["N", 0.6667, 0.3333, 0.1839], ["N", 0.8333, 0.6667, 0.1839], ["N", 0.8333, 0.1667, 0.1839], ["Ga", 0.0, 0.5, 0.2266], ["Ga", 0.1667, 0.8333, 0.2266], ["Ga", 0.0, 0.0, 0.2266], ["Ga", 0.1667, 0.3333, 0.2266], ["Ga", 0.3333, 0.6667, 0.2266], ["Ga", 0.3333, 0.1667, 0.2266], ["Ga", 0.5, 0.5, 0.2266], ["Ga", 0.6667, 0.8333, 0.2266], ["Ga", 0.5, 0.0, 0.2266], ["Ga", 0.6667, 0.3333, 0.2266], ["Ga", 0.8333, 0.6667, 0.2266], ["Ga", 0.8333, 0.1667, 0.2266], ["N", 0.1667, 0.6667, 0.2405], ["N", 0.3333, 1.0, 0.2405], ["N", 0.1667, 0.1667, 0.2405], ["N", 0.3333, 0.5, 0.2405], ["N", 0.5, 0.8333, 0.2405], ["N", 0.5, 0.3333, 0.2405], ["N", 0.6667, 0.6667, 0.2405], ["N", 0.8333, 1.0, 0.2405], ["N", 0.6667, 0.1667, 0.2405], ["N", 0.8333, 0.5, 0.2405], ["N", 0.0, 0.8333, 0.2405], ["N", 1.0, 0.3333, 0.2405], ["H", 0.3333, 1.0, 0.2628], ["H", 0.1667, 0.1667, 0.2628], ["H", 0.3333, 0.5, 0.2628], ["H", 0.5, 0.8333, 0.2628], ["H", 0.6667, 0.6667, 0.2628], ["H", 0.6667, 0.1667, 0.2628], ["H", 0.8333, 0.5, 0.2628], ["H", 0.0, 0.8333, 0.2628], ["H", 1.0, 0.3333, 0.2628], ["Hf", 0.9505, 0.7661, 0.8284], ["O", 0.6641, 0.4962, 0.7006], ["O", 0.9055, 0.9542, 0.8441], ["O", 0.8241, 0.6664, 0.6496], ["O", 0.8539, 0.1942, 0.9589], ["Hf", 0.7426, 0.8739, 0.738], ["Hf", 0.0088, 0.3852, 0.9378], ["O", 0.8507, 0.324, 0.9106], ["O", 0.8453, 0.074, 0.8073], ["O", 0.4111, 0.1469, 0.8537], ["O", 0.3943, 0.9163, 0.9073], ["O", 0.0253, 0.3464, 0.8453], ["Hf", 0.1263, 0.3158, 0.8743], ["O", 0.6828, 0.5619, 0.9248], ["O", 0.6452, 0.9262, 0.7724], ["O", 0.6146, 0.7563, 0.8577], ["Hf", 0.7138, 0.8635, 0.8203], ["O", 0.1823, 0.1464, 0.7353], ["O", 0.6816, 0.0175, 0.9144], ["O", 0.0241, 0.0191, 0.6529], ["O", 0.3004, 0.746, 0.8638], ["O", 0.3266, 0.3077, 0.6911], ["O", 0.635, 0.311, 0.6504], ["O", 0.3659, 0.6798, 0.9583], ["O", 0.7233, 0.4719, 0.7612], ["Hf", 0.332, 0.9793, 0.681], ["O", 0.1652, 0.9553, 0.704], ["O", 0.4542, 0.5316, 0.7844], ["O", 0.3835, 0.3678, 0.9079], ["O", 0.8249, 0.1637, 0.6496], ["O", 0.485, 0.6393, 0.6981], ["Hf", 0.6802, 0.1893, 0.93], ["Hf", 0.8187, 0.6204, 0.7313], ["Hf", 0.1484, 0.1127, 0.6855], ["O", 0.2967, 0.7892, 0.7016], ["Hf", 0.0196, 0.466, 0.8108], ["O", 0.367, 0.944, 0.8207], ["Hf", 0.5068, 0.8462, 0.9309], ["O", 0.524, 0.2075, 0.9128], ["O", 0.202, 0.9957, 0.9004], ["Hf", 0.0517, 0.1133, 0.8133], ["O", 0.1752, 0.8191, 0.6512], ["Hf", 0.0576, 0.2282, 0.7422], ["O", 0.9364, 0.0063, 0.7508], ["O", 0.984, 0.6146, 0.8214], ["Hf", 0.4376, 0.3445, 0.8614], ["O", 0.9895, 0.015, 0.9616], ["O", 0.6698, 0.3276, 0.9607], ["Hf", 0.8589, 0.0183, 0.9341], ["Hf", 0.1176, 0.6431, 0.6743], ["Hf", 0.3044, 0.4736, 0.6876], ["O", 0.5071, 0.0123, 0.9585], ["Hf", 0.3232, 0.0168, 0.9348], ["O", 0.1252, 0.4827, 0.6952], ["Hf", 0.5377, 0.3739, 0.9358], ["O", 0.3291, 0.4501, 0.8577], ["O", 0.8279, 0.3224, 0.8027], ["O", 0.3212, 0.131, 0.6545], ["O", 0.9864, 0.4805, 0.6492], ["O", 0.4954, 0.678, 0.91], ["Hf", 0.6278, 0.5309, 0.7888], ["O", 0.3668, 0.1872, 0.9599], ["Hf", 0.9799, 0.3053, 0.6703], ["O", 0.3469, 0.7137, 0.7582], ["Hf", 0.4399, 0.8872, 0.7835], ["O", 0.1102, 0.2924, 0.7866], ["Hf", 0.3069, 0.9314, 0.8651], ["O", 0.2449, 0.567, 0.8145], ["O", 0.5011, 0.487, 0.6531], ["O", 0.1262, 0.9012, 0.85], ["O", 0.9986, 0.626, 0.7091], ["O", 0.0075, 0.1432, 0.902], ["Hf", 0.5007, 0.8169, 0.68], ["O", 0.2697, 0.9005, 0.7623], ["O", 0.8458, 0.8703, 0.9084], ["O", 0.1694, 0.4581, 0.9078], ["O", 0.6756, 0.8736, 0.959], ["O", 0.1962, 0.8714, 0.9605], ["O", 0.473, 0.1448, 0.7018], ["O", 0.021, 0.1911, 0.6987], ["O", 0.6172, 0.4941, 0.8683], ["Hf", 0.7577, 0.1563, 0.7794], ["O", 0.1551, 0.1684, 0.8528], ["Hf", 0.4186, 0.1449, 0.8083], ["O", 0.1564, 0.3381, 0.6513], ["Hf", 0.6986, 0.6761, 0.8901], ["O", 0.0042, 0.5224, 0.9615], ["O", 0.0072, 0.9226, 0.7972], ["Hf", 0.5168, 0.3161, 0.6803], ["O", 0.0864, 0.5362, 0.7681], ["O", 0.6359, 0.9219, 0.7101], ["O", 0.3124, 0.6433, 0.6551], ["O", 0.707, 0.6951, 0.7576], ["O", 0.8685, 0.2171, 0.7448], ["Hf", 0.3911, 0.6575, 0.8462], ["Hf", 0.3451, 0.5064, 0.9326], ["O", 0.474, 0.9552, 0.6539], ["Hf", 0.1562, 0.706, 0.7422], ["O", 0.6349, 0.7996, 0.6518], ["Hf", 0.0197, 0.9658, 0.8808], ["O", 0.2432, 0.1211, 0.7927], ["O", 0.8868, 0.7404, 0.8707], ["O", 0.5057, 0.8059, 0.8161], ["O", 0.0042, 0.7569, 0.7534], ["O", 0.7454, 0.6983, 0.8146], ["O", 0.4641, 0.475, 0.9626], ["O", 0.5482, 0.1069, 0.7819], ["Hf", 0.6783, 0.6572, 0.6734], ["O", 0.2403, 0.4199, 0.7337], ["Hf", 0.1255, 0.9732, 0.7578], ["Hf", 0.279, 0.5147, 0.7726], ["O", 0.5086, 0.3544, 0.8169], ["O", 0.1705, 0.374, 0.9603], ["O", 0.8022, 0.7755, 0.707]]}, "definitions": "The barrier for holes is the channel's valence edge less the insulator's, and that for electrons is the insulator's conduction edge less the channel's. By our own rule, the glass's valence edge passes over one filled level for every 20 anions, which in oxides usually puts it 0.2 to 0.7 eV under the highest, and with nitrogen can put it further. Its conduction edge passes over up to as many empty levels that are spread over fewer than ten atoms.", "notes_on_the_results": {"known_limit": "Against 12 measured cases on GaN and SiC, ten of this method's conduction edges were within about 0.8 eV, as often high as low. MgO's was about 3 eV too low, and that of an oxide of Al and Ti 1.5 eV too high. So a change in the barrier for electrons between insulators was no better than predicting none. "}, "run_times": ["r²SCAN and HSE06 on the channel's crystal (4 atoms): 11 s on 16 vCPUs (Intel Xeon).", "melt, quench and vibrations of the glass with PET-MAD, 6 runs (99 atoms): 858 to 1,550 s each on 4 vCPUs (AMD EPYC, Intel Xeon).", "r²SCAN relaxation of the glass in the DFT code, 6 runs (99 atoms): 121 to 575 s each on 16 vCPUs (AMD EPYC, Intel Xeon).", "levels of the glass in the DFT code, once with HSE06 and twice with dielectric-dependent PBE0, 6 runs (99 atoms): 457 to 883 s each on 16 vCPUs (AMD EPYC, Intel Xeon).", "melt and quench of the insulator on the channel with PET-MAD, 10 runs (282 atoms): 801 to 1,648 s each on 16 vCPUs (AMD EPYC, Intel Xeon).", "r²SCAN relaxation of the stack in the DFT code, 10 runs (372 atoms): 366 to 898 s each on 16 vCPUs (AMD EPYC, Intel Xeon)."]}